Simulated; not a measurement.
{"formula": "Pb2Nb2O3(SeO3)4", "space_group": "C2/c", "property": "refractive index and optical absorption", "method": {"name": "r²SCAN by independent particles, moved to HSE06's gap, without excitons, local fields, phonons or spin–orbit coupling", "program": "dft", "known_error": "In our tests on 54 crystals with direct gaps over 1.2 eV, it missed the refractive index measured below the gap by 3% on average, while Abbe numbers were about a quarter too high, and absorption near the edge was often only half the measured."}, "notes": ["If p, d or f levels of Pb form a band edge, spin–orbit coupling mixes them, which can brighten a weak or forbidden transition, though not one that parity forbids.", "The onsets share the error of HSE06's gap. In our tests on 25 oxides of early transition metals to which it gave 2 to 4 eV, HSE06 missed the measured gap, mostly an edge of absorption, by 0.4 eV on average, and was usually too wide.", "Coordinates of k are in the reciprocal axes of the conventional cell.", "The remaining notes are on the crystal's structure and ground state.", "In a wide-gap oxide of Ti, V, Nb, Ta, Mo or W, the gap in r²SCAN is typically 0 to 15% below the measured edge of absorption, by our tests."], "values": {"refractive_index_at_long_wavelengths": 2.04, "electronic_permittivity": 4.17, "refractive_index_at_589_nm": 2.1, "refractive_index_at_589_nm_by_polarisation": {"along b": 2.06, "at 21° from a": 2.11, "at 16° from c": 2.13}, "birefringence_at_long_wavelengths": 0.058, "birefringence_at_589_nm": 0.066, "abbe_number": 23, "onset_of_direct_absorption_at_1_per_μm_eV": 3.9, "onset_above_band_gap_eV": 0.05, "onset_of_direct_absorption_at_10_per_μm_eV": 4.85, "direct_absorption_at_589_nm_per_μm": 0, "efficiency_of_an_ideal_solar_cell_0.5_μm_thick_by_direct_absorption_percent": 0.1}, "structure": {"cell": {"a": 26.686, "b": 7.062, "c": 7.706, "beta": 94.37}, "sites": [["Pb", "8f", 0.2033, 0.1111, 0.3125], ["Nb", "8f", 0.071, 0.492, 0.2385], ["Se", "8f", 0.0797, 0.0754, 0.5147], ["Se", "8f", 0.1888, 0.3911, 0.9384], ["O", "4e", 0, 0.4974, 0.25], ["O", "8f", 0.0747, 0.2286, 0.6891], ["O", "8f", 0.0754, 0.2236, 0.3363], ["O", "8f", 0.0753, 0.4259, 0.0149], ["O", "8f", 0.1407, 0.0221, 0.5307], ["O", "8f", 0.1485, 0.4957, 0.2866], ["O", "8f", 0.217, 0.2343, 0.813], ["O", "8f", 0.2339, 0.4373, 0.4515]], "relaxed_in": "r²SCAN", "starting_structure": "a measured one from the Crystallography Open Database"}, "ground_state": {"method": "r²SCAN", "program": "dft", "energy_above_hull_meV_per_atom": 0, "magnetic_order": "none"}, "notes_on_the_results": {"notes": ["Every transition is moved up by 0.81 eV, which makes the least direct gap 3.88 eV, as in HSE06. The band gap in HSE06 is 3.86 eV, and without phonons nothing is absorbed between the two.", "The transition across r²SCAN's least direct gap, at a point near k = (0.13, 0.37, −0.08), is forbidden or nearly so: its Kane energy 2|p|²/m is under 0.01 eV. The first transition at that point whose mean Kane energy is 1 eV or more lies 1.25 eV higher.", "The polarisations' onsets lie close together: their spread, from where one reaches 1 per μm to where all do, is 0.07 eV.", "Up to 11 eV, the mean ε₂, smoothed by 0.1 eV, has a peak of 6.0 at 6.0 eV."]}, "run_times": {"this_property": ["HSE06 single point with band energies (46 atoms, 9 k-points, bands at 9 k-points): 93 s on 32 vCPUs (AMD EPYC).", "r²SCAN single point with independent-particle optics, 2 runs (46 atoms, 25 k-points): 61 s (1 k-point for the optics, 95 empty bands) and 18 min (169 empty bands, k·p interpolation between the k-points) on 16 vCPUs.", "Together these used 5.8 vCPU-hours."]}}